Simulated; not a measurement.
{"formula": "GaP", "space_group": "F-43m", "property": "point defect", "of": {"defect": "P on Ga's site"}, "method": {"name": "HSE06 supercell at one k-point, with the atoms relaxed from where r²SCAN left them after a search in PBEsol, and corrected for its size, with r²SCAN's changes of energy in a larger supercell of 128 atoms", "program": "VASP 6.6.1, with our DFT code for the band gap and the permittivities, and pydefect 0.10.1 for the correction", "known_error": "This sort of defect wasn't checked systematically, but donors' levels deeper than 0.1 eV were 0.3 eV from measured ones on average, and anion vacancies' 0.5 eV; those tests had no larger supercell and no relaxation in the hybrid."}, "notes": ["Only the nearest neighbours are listed, so longer bonds may be left out.", "The remaining notes are on the crystal's structure and ground state.", "The gap in r²SCAN is typically 20 to 30% too narrow, by our tests."], "caution": "Some of these results are doubtful; see the notes after them.", "values": {"host_band_gap_eV": 2.27, "stable_charges": [2, 1, 0, -1], "transition_levels": [{"charges": "+2/+1", "above_valence_band_eV": 1.05, "below_conduction_band_eV": 1.21}, {"charges": "+1/0", "above_valence_band_eV": 1.38, "below_conduction_band_eV": 0.89}, {"charges": "0/-1", "above_valence_band_eV": 1.95, "below_conduction_band_eV": 0.31}], "capture_of_a_carrier": {"charge_before": 2, "captures": "electron", "zero_phonon_line_eV": 1.21, "relaxation_energy_eV": 0.3, "mean_phonon_energy_meV": 33, "huang_rhys_factor": 8.9, "classical_barrier_to_nonradiative_capture_eV": 0.71, "emission_peak_if_radiative_eV": 0.92, "emission_width_at_300_K_eV": 0.31}}, "structure": {"cell": {"a": 5.452}, "sites": [["Ga", "4a", 0, 0, 0], ["P", "4c", 0.25, 0.25, 0.25]], "relaxed_in": "r²SCAN", "starting_structure": "a measured one from the Crystallography Open Database"}, "ground_state": {"method": "r²SCAN", "program": "our DFT code", "energy_above_hull_meV_per_atom": 0, "magnetic_order": "none"}, "notes_on_the_results": {"notes": ["Charges from +2 to −4 were calculated, in a supercell of 54 atoms whose images lie 11.6 Å apart. There, at one mean-value k-point, away from Γ, VASP relaxed 23 defect structures with PBEsol, and then, with r²SCAN, the best at each charge that the defect held. A relaxation stops, often at its first step in the second functional, once it is predicted to gain under 4 meV more in the first or 8 meV in the second, and that gain is counted. One that runs out of steps may have up to 50 meV left. The size correction (after Kumagai and Oba) uses a static permittivity of 11.4.", "VASP then relaxed the perfect cell and seven of the defect's structures in HSE06, on the same lattice. The perfect cell's atoms hardly moved. The valence-band top is the perfect cell's highest level, moved by r²SCAN's step from its k-point to the true top, and the gap of 2.3 eV is HSE06's by our DFT code.", "With r²SCAN, VASP also relaxed the states that are stable or nearly so in a larger supercell, of 128 atoms whose images lie 15.4 Å apart, and corrected them likewise. That changed their energies by −0.05 eV at +2, +0.10 eV at +1, +0.18 eV at 0, +0.13 eV at −1 and +0.12 eV at −2. HSE06 wasn't run in that cell, and its energies at those charges are given the same changes. A still larger cell might move a level by up to as much again, either way.", "As the Fermi level rises through the gap, the defect's charge goes from +2 to +1, then 0, then −1. (+2/+1) lies 1.05 eV above the valence-band top and 1.21 eV below the conduction-band bottom. (+1/0) lies 1.38 eV above the valence-band top and 0.89 eV below the conduction-band bottom. (0/−1) lies 1.95 eV above the valence-band top and 0.31 eV below the conduction-band bottom.", "Counting from the valence-band top, the study from r²SCAN's energies, in the same gap, has (+2/+1) at 0.89 eV; (+1/0) at 1.29 eV; (0/−1) at 1.83 eV.", "At a charge of +2, it has 4 P at 2.26 Å, where Ga had 4 P at 2.36 Å. At a charge of +1, with one unpaired electron and 68% of the atoms' spin on three P, it has 4 P at 2.27 to 2.35 Å, where Ga had 4 P at 2.36 Å. At a charge of 0, it has 4 P at 2.30 to 2.44 Å, where Ga had 4 P at 2.36 Å. At a charge of −1, with one unpaired electron and 43% of the atoms' spin on one P, it has 3 P at 2.24 to 2.30 Å, where Ga had 4 P at 2.36 Å, and lies 1.0 Å off the site.", "The defect's own relaxation in HSE06 gained 0.00 eV at +2, 0.00 eV at +1, 0.01 eV at 0, 0.01 eV at −1, 0.01 eV at −2, 0.01 eV at −3 and 0.02 eV at −4.", "At a charge of +2 the defect can capture an electron from the conduction-band bottom, which frees 1.21 eV. The atoms then move, by 2.1 amu^½ Å in mass-weighted distance, and give 0.30 eV to phonons, so the emission peaks at 0.92 eV. Of that relaxation, 0.03 eV is the correction for the cell's size, mostly for the ions' polarisation beyond it. The motion and its forces are only those within the cell. By the forces that set off that motion, the phonons' mean energy is 33 meV, and so the Huang–Rhys factor is 8.9. That makes the band 0.23 eV wide at half its height in the cold, and 0.31 eV at 300 K. The two states' parabolas cross 0.71 eV up, which is the classical barrier to capture without light. Any error in HSE06's gap passes into these energies. Stiff modes rule the phonons' mean energy, so the Huang–Rhys factor is a lower bound. In our one test, HSE06 put the emission of C in GaN 0.6 eV too low."]}, "run_times": {"this_property": ["Our DFT code, r²SCAN single point (2 atoms, 6×6×6 k-mesh): 5 s on 4 vCPUs (Intel Xeon).", "Our DFT code, HSE06 single point with band energies (2 atoms, 6×6×6 k-mesh, bands at 2 k-points): 8 s on 16 vCPUs (AMD EPYC).", "Our DFT code, r²SCAN single point with band energies (2 atoms, 432 k-points, bands at 4 k-points): 2 s on 4 vCPUs (AMD EPYC 9R45).", "Our DFT code, r²SCAN DFPT Γ-point phonons, permittivity and Born charges with their ground state (2 atoms, 7×7×7 k-mesh, 12×12×12 k-mesh for the density and further k-points of its own for the field's response): 9 s on 4 vCPUs (Intel Xeon 6975P-C).", "pydefect, finite-size charge corrections, 37 runs: 1 to 4 s each on 4 vCPUs, summing to 80 s.", "Its runs, timed or not, include those on the perfect crystal, and the semilocal search for the defect's structures."]}}